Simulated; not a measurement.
{"formula": "NiP3O9", "space_group": "P2_12_12_1", "property": "Bader charges", "method": {"name": "r²SCAN+U (U = 2.4 eV on Ni), with Bader's analysis of the density", "program": "our DFT code", "known_error": "In our tests on over 100 crystals, our DFT code's and VASP's mean charges of an element differed by 0.01 e in the median, and by about 0.3 e at most, in perchlorates, where our DFT code's match a calculation with all the electrons."}, "notes": ["Sites are numbered by element in the order of the structure's list, and are given only where an element's atoms differ by 0.05 e or more.", "A Bader charge is not an oxidation state: in a salt it's usually smaller, and in an alloy it also counts how the atoms share the space.", "Our own script averages the atoms' charges, and gives any maximum of the density on a bond between two like atoms of a non-metal or metalloid to those atoms.", "The remaining notes are on the crystal's structure and ground state.", "In our tests on oxides, the gap in r²SCAN with a U missed measured ones by 0.5 eV on average, and was about as often too wide as too narrow.", "r²SCAN+U can choose the wrong magnetic order, or give one to a crystal that really has none."], "structure": {"cell": {"a": 8.158, "b": 8.229, "c": 8.666}, "sites": [["Ni", "4a", 0.1389, 0.1388, 0.1464], ["P", "4a", 0.0317, 0.6813, 0.6903], ["P", "4a", 0.1702, 0.507, 0.1972], ["P", "4a", 0.2086, 0.1946, 0.5538], ["O", "4a", 0.0439, 0.233, 0.6483], ["O", "4a", 0.0874, 0.3617, 0.1282], ["O", "4a", 0.0993, 0.1219, 0.9128], ["O", "4a", 0.0913, 0.5912, 0.3312], ["O", "4a", 0.136, 0.8181, 0.6273], ["O", "4a", 0.1494, 0.5386, 0.7502], ["O", "4a", 0.1645, 0.1607, 0.3924], ["O", "4a", 0.1826, 0.9154, 0.1477], ["O", "4a", 0.2034, 0.6312, 0.0607]], "relaxed_in": "r²SCAN+U (U = 2.4 eV on Ni)", "starting_structure": "a calculated one from the Alexandria database"}, "values": {"mean_charges_e": {"Ni": 1.66, "P": 3.88, "O": -1.48}, "charges_of_unlike_sites_e": {"O1": -1.6, "O2": -1.39, "O3": -1.45, "O4": -1.41, "O5": -1.37, "O6": -1.6, "O7": -1.51, "O8": -1.38, "O9": -1.58}, "mean_basin_volumes_Å3": {"Ni": 7.5, "P": 2.9, "O": 14.4}}, "ground_state": {"method": "r²SCAN+U", "program": "our DFT code", "energy_above_hull_meV_per_atom": 68, "magnetic_order": "antiferromagnetic"}, "notes_on_the_results": {"notes": ["The remaining notes are on the crystal's structure and ground state.", "Another structure of this formula, one from the Materials Project in space group P1, lies 7 meV per atom below the crystal."]}, "run_times": {"this_property": ["Our DFT code, r²SCAN+U single point with Bader charges (52 atoms, 96 k-points, spin-polarised): 13 min on 16 vCPUs (Intel Xeon)."]}}